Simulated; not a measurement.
{"step": "ZnF2* → ZnF* + F*", "face": "Rh(111)", "about": "Part of a network of reactions for the thermal atomic layer deposition of Rh on itself. The slab was cut from the crystal at rev-vdW-DF2's lattice (a = 3.811 Å), and is 6.6 Å thick, with its lowest 50% of atoms held. In rev-vdW-DF2's tests of this slab with Cl, CO and an adatom, a finer k-mesh than the energies' moved an energy of adsorption by up to 0.01 eV (0.6%), a wider cell (where the site was the same) by 0.04 eV (2.1%), and more held layers by 0.06 eV (3.0%), where the percentages are of those energies' mean size. The clean slab has no moment in rev-vdW-DF2, but r²SCAN+rVV10 has a magnetic state that is 3 meV an atom lower, which isn't used.", "method": "Plane-wave PAW DFT in our DFT code. rev-vdW-DF2 made the structures and vibrations, from starts that learned potentials proposed, and r²SCAN+rVV10, optB88-vdW and RPBE are single points on those structures. optB88-vdW is close kin to rev-vdW-DF2, so their agreement shows little, and RPBE has no dispersion, so it binds large fragments too weakly. A star marks what is adsorbed. Each fragment is alone in its cell on a clean face, where a film that grows is crowded and rough. Energies are electronic, with no zero-point energy unless they say so. The slab is Rh64, with its lowest 32 atoms held, in a cell of 1.01 nm² by 22.5 Å, with a dipole correction. Its k-mesh is 2×2 shifted for structures and 3×3 shifted for energies, which are extrapolated from a Gaussian smearing of 0.2 eV. Each energy had a search for lower electronic states. rev-vdW-DF2's also tested for a magnet, and the other methods have spin only where it found one. Wavenumbers are with the slab held still, so by the reduced mass the stretch of a bond to one of its atoms is too low, by up to about half where that atom is much the lighter. Reactants and products are each at their lowest found, and apart, from runs that aren't among those timed here. Free molecules and solids were relaxed in rev-vdW-DF2 too, in cells and meshes of their own, and each method has one cutoff for them and the slab. Atoms count as bonded within 1.22 times the sum of their covalent radii plus 0.1 Å, and hollows of different stacking aren't told apart.", "search": "The learned potential PET-MAD began 18 scans and 40 guesses with the bonds half made, and refined the lowest, which it also tried at 24 other places. Another learned potential climbed from 32 copies of the lowest tops. DFT tried 3 of the lowest paths, and a lower one may exist. Moves between sites and conformers are taken to be faster than the step. One calculator jumped between all these structures, which is the likely cause of any warning on its trajectory's energy.", "known_errors": ["Against 15 barriers of small molecules on Ru, Rh, Ir and NiAl, derived from measurements (three are those of functionals that match molecular beams, one of them RPBE), the mean absolute error was 0.41 eV (46% of the mean size) in rev-vdW-DF2, 0.50 (55%) in r²SCAN+rVV10, 0.35 (39%) in optB88-vdW and 0.16 (18%) in RPBE. On average rev-vdW-DF2 put the 7 from the gas 0.56 eV (77%) too low, the 5 splittings on the surface 0.29 eV (31%) too low and the 3 recombinations 0.28 eV (22%) too high. In rev-vdW-DF2, 29 differences between them of over 0.2 eV (0.87 on average) were 58% off, and 86% had the right sign. So rev-vdW-DF2 missed our pass mark (0.2 eV and 25%, with differences under 50% off and 85% right in sign). RPBE met it. Trends between faces are barely tested. No measured case had a halogen, a precursor or a large ligand, or was on Mo or a silicide.", "In all 26 whole reactions that were checked against tabulated enthalpies (of metal halides, carbonyls and RuO₄), all four methods put the way from the gaseous precursor to the film too far uphill, by a mean 1.6 to 1.9 eV a molecule (47% to 57% of the mean size). Their spread doesn't show this error, and how it's shared among the steps is unknown.", "A random 162 steps were searched again on PET-MAD alone, about three times as hard and from another seed. In rev-vdW-DF2 its top was over 0.1 eV lower (about 14% of a typical barrier) in 24, and that much higher in 11. Only 10 of the lower ones were converged saddles that lead to the products, and those were at most 0.5 eV lower.", "As a test of the program alone, VASP made r²SCAN+rVV10 single points on the same structures for 1099 steps of smaller fragments without spin. Its barriers differed from our DFT code's by a mean 0.004 eV (0.6% of their mean size), and by at most 0.03."], "outcome": "The top is a saddle that was converged on DFT's forces, with a negative curvature along its mode. DFT relaxations from its two sides gave the structures before and after it. Those could stop at 0.05 eV/Å, so either may be a shelf and no true minimum.", "top_above_the_reactants_eV": {"rev-vdW-DF2": 0.14, "r²SCAN+rVV10": 0.15, "optB88-vdW": 0.15, "RPBE": 0.18, "range": "0.04 eV, 26% of their mean size (0.01 eV without RPBE)"}, "top_above_the_free_molecule_eV": {"rev-vdW-DF2": -1.16, "r²SCAN+rVV10": -1.53, "optB88-vdW": -1.21, "RPBE": -0.49, "range": "1.04 eV, 95% of their mean size (0.37 eV without RPBE)", "signs": "agree"}, "reaction_energy_eV": {"rev-vdW-DF2": -0.05, "r²SCAN+rVV10": -0.06, "optB88-vdW": -0.02, "RPBE": 0.02, "range": "0.08 eV, of values near zero (0.04 eV without RPBE)", "signs": "too near zero to tell"}, "rates": {"about": "By transition-state theory, at kT/h over the highest in free energy of the top and the two sides, with no tunnelling, diffusion or count of equivalent paths. Where two fragments meet, a constant is per site, and is to be multiplied by both coverages. The adsorbate's atoms vibrate harmonically on a rigid slab, with imaginary modes and those under 50 cm⁻¹ raised to that, which understates the entropy of what is loosely bound.", "°C": [200, 300, 400], "forward": {"rev-vdW-DF2_zero_point_change_to_the_top_eV": -0.01, "rev-vdW-DF2_prefactor_over_the_top_at_300_°C_per_s": "4.5e+12", "log10_rate_constant_per_s": {"rev-vdW-DF2": [11.3, 11.6, 11.8], "r²SCAN+rVV10": [11.2, 11.5, 11.7], "optB88-vdW": [11.2, 11.5, 11.7], "RPBE": [10.8, 11.2, 11.4], "range": [0.5, 0.4, 0.4], "range_without_RPBE": [0.1, 0.1, 0.1]}}, "backward": {"rev-vdW-DF2_zero_point_change_to_the_top_eV": -0.01, "rev-vdW-DF2_prefactor_over_the_top_at_300_°C_per_s": "3.8e+12", "log10_rate_constant_per_s": {"rev-vdW-DF2": [10.7, 11.1, 11.3], "r²SCAN+rVV10": [10.4, 10.8, 11.1], "optB88-vdW": [10.9, 11.2, 11.4], "RPBE": [11.0, 11.3, 11.5], "range": [0.6, 0.5, 0.4], "range_without_RPBE": [0.5, 0.4, 0.3]}}, "from_the_gas": {"about": "Of an ideal gas that is trapped at every collision, and then either leaves or takes this step, on 15 sites a nm².", "collisions_per_site_and_s_at_10_Pa": [7900.0, 7200.0, 6700.0], "log10_chance_per_collision": {"rev-vdW-DF2": [0.0, 0.0, 0.0], "r²SCAN+rVV10": [0.0, 0.0, 0.0], "optB88-vdW": [0.0, 0.0, 0.0], "RPBE": [0.0, 0.0, 0.0], "range": [0.0, 0.0, 0.0], "range_without_RPBE": [0.0, 0.0, 0.0]}}}, "in_rev-vdW-DF2": {"apart": {"ZnF2*": "Zn to 3 Rh; F to 1 Rh", "ZnF*": "Zn to 3 Rh", "F*": "F to 3 Rh"}, "along_the_path": {"before": {"eV_against_the_top_on_the_structures_mesh": -0.12, "parting_Zn1–F2_Å": 2.04, "bonded": "Zn to 3 Rh; F to 1 Rh"}, "top": {"eV_against_the_top_on_the_structures_mesh": 0.0, "parting_Zn1–F2_Å": 2.4, "bonded": "Zn to 3 Rh; F to 1 Rh"}, "after": {"eV_against_the_top_on_the_structures_mesh": -0.1, "parting_Zn1–F2_Å": 3.08, "bonded": "Zn to 3 Rh; F to 3 Rh"}}, "at_the_top": {"bonds_to_the_slab_Å": {"Zn1–Rh(s)": [2.58, 2.64, 2.67], "F2–Rh(s)": [2.08]}, "own_bonds_Å": {"Zn1–F3": 1.77}, "bader_charge_e": -0.43, "bader_charges_e": {"Zn1": 0.87, "F2": -0.63, "F3": -0.67}, "work_function_eV": {"clean": 5.43, "with_it": 6.64}, "d_band_centre_of_the_bonded_atoms_when_clean_eV": -1.77, "largest_move_of_a_slab_atom_Å": 0.05, "wavenumbers_cm-1": "64i 49 51 63 72 91 149 346 621", "structure_Å": "Zn1 0.00 0.00 2.10; F2 -0.78 2.26 1.86; F3 -0.02 -0.34 3.84; Rh(s) -0.07 -1.67 0.02; Rh(s) -1.44 0.68 0.00; Rh(s) 1.32 0.67 -0.01; Rh(s) -0.06 3.01 0.05"}}, "notes": ["No barrier was sought between the gas and its adsorbed state."], "run_times": ["a search for a fragment's poses with the learned potential PET-MAD (67 atoms): 314 s on 16 vCPUs (AMD EPYC).", "a search for a step's saddles with the learned potential PET-MAD (67 atoms): 444 s on 16 vCPUs (AMD EPYC).", "rev-vdW-DF2 search for a saddle and its ends in our DFT code, with the learned potential PET-MAD choosing the steps (67 atoms): 587 s on 16 vCPUs (AMD EPYC).", "rev-vdW-DF2 relaxation of a slab in our DFT code (64 atoms): 27 s on 16 vCPUs (AMD EPYC).", "rev-vdW-DF2 single point on a slab in our DFT code, with a search for lower electronic states, 3 runs (64 to 67 atoms): 21 to 289 s each on 16 vCPUs (AMD EPYC).", "r²SCAN+rVV10 single point on a slab in our DFT code, with a search for lower electronic states, 2 runs (64 to 67 atoms): 103 to 349 s each on 16 vCPUs (AMD EPYC, Intel Xeon).", "optB88-vdW single point on a slab in our DFT code, with a search for lower electronic states, 2 runs (64 to 67 atoms): 42 to 43 s each on 16 vCPUs (AMD EPYC).", "RPBE single point on a slab in our DFT code, with a search for lower electronic states, 2 runs (64 to 67 atoms): 26 to 36 s each on 16 vCPUs (AMD EPYC).", "searches for saddles and their ends with a learned potential, and not DFT (67 atoms): 10 s on one shared H100.", "rev-vdW-DF2 force constants of an adsorbate by finite differences in our DFT code (67 atoms): 874 s on 16 vCPUs (Intel Xeon)."]}